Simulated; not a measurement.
{"formula": "Ge4Te3Se", "space_group": "R3m", "property": "vacancy", "of": {"defect": "Te vacancy", "charge": 0}, "method": {"name": "r²SCAN+rVV10 supercell, relaxed in a fixed cell", "program": "our DFT code", "known_error": "In 25 pure metals the vacancy's energy was 0.3 eV from the measured one on average and up to 1.1 eV off, and five vacancies other than O's in compounds with a gap were 0.2 to 1.1 eV too low; no alloy or metallic compound was checked, and of magnetic compounds only two oxides, whose O vacancies were 0.3 and 0.9 eV too high."}, "notes": ["It is in a supercell of 64 atoms that repeats every 11.9 Å.", "In the compound the chemical potential of Te is at most its element's, and wherever it is lower, the vacancy costs less by as much.", "Only the neutral defect was calculated, though in a crystal with a gap a charged one may cost less.", "The values leave out spin–orbit coupling."], "caution": "Some of these results are doubtful; see the notes after them.", "values": {"formation_energy_with_its_atom_put_in_its_element_eV": 1.81, "element_as": "trigonal Te (space group P3_121)", "change_of_net_moment_muB": 0.0, "is_lower_by_another_search": true}, "structure": {"cell": {"a": 8.236, "c": 10.785}, "sites": [["Ge", "3a", 0, 0, 0], ["Ge", "9b", 0.1575, 0.8425, 0.3335], ["Te", "9b", 0.1664, 0.8336, 0.802], ["Se", "3a", 0, 0, 0.4559]], "relaxed_in": "r²SCAN+rVV10", "starting_structure": "an ordered model of a disordered alloy, made by putting other elements into a structure from the Materials Project or the Crystallography Open Database and relaxing it with the learned potential PET-OMat"}, "ground_state": {"method": "r²SCAN+rVV10", "program": "our DFT code", "energy_above_hull_meV_per_atom": 47, "magnetic_order": "none"}, "notes_on_the_results": {"notes": ["With no atom moved, it would take 2.77 eV in a run without spin, and perhaps far less with spin.", "Relaxing moves the nearest atoms: 6 Ge by between 0.89 Å inwards and 0.18 Å outwards. The distances that shorten by 0.4 Å or more, to under 3.6 Å, are 2 Ge–Ge from 4.24 to 2.89 Å and 1 Ge–Ge from 3.89 to 2.89 Å.", "The crystal's gap in r²SCAN+rVV10 is 0.33 eV, and the vacancy leaves no level deep in it, and no free electrons or holes. Its filled levels lie in the valence band or near it, so any electrons that it frees lie that low, which doesn't rule out a deep donor.", "A learned potential (PET-OMat) gave DFT its first guess. It also pushed the atoms around this vacancy to look for other minima, and the lowest that it reached in that way led DFT to a higher form. From the undistorted crystal, DFT reached the same energy. Also relaxed: the same site from a pushed guess, 0.16 eV higher (its largest move is Ge's 0.79 Å and its shortest new contact is Ge–Te at 2.75 Å).", "Our separate study of its charges, by VASP in the same functional, gave the neutral vacancy 1.30 eV against its element. So a lower form may have been missed here, though that study's supercell and single k-point may account for a few tenths of an eV.", "The remaining notes are on the crystal's structure and ground state.", "In r²SCAN+rVV10, a gap as narrow as this crystal's is often half the real one, or less."]}, "run_times": {"this_property": ["The learned potential PET-OMat, relaxations of a supercell with a vacancy (63 atoms, 1 defect position): 60 s on 16 vCPUs (AMD EPYC).", "Our DFT code, r²SCAN+rVV10 relaxation in a fixed cell, 4 runs (2×2×2 k-mesh): from 54 s (63 atoms, 6 steps) to 99 s (63 atoms, 11 steps) on 16 vCPUs (AMD EPYC), summing to 5.2 min.", "Our DFT code, r²SCAN+rVV10 single point, 10 runs: from 31 s (63 atoms, 2×2×2 k-mesh) to 2.4 min (64 atoms, 32 k-points) on 16 vCPUs (AMD EPYC), summing to 13 min.", "Our DFT code, r²SCAN+rVV10 single point, 2 runs (8 atoms): 16 s (4×4×4 k-mesh) and 20 s (256 k-points) on 4 vCPUs.", "Together these used 5.0 vCPU-hours.", "Its runs, timed or not, include those on the perfect crystal, but not any shared ones behind its element's energy."]}}